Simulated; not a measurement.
{"step": "Si(CH3)(N(C(CH3)(NCH3))(CH3))* → SiN(C(CH3)(NCH3))(CH3)* + CH3*", "face": "Ni(111)", "about": "Part of a network of reactions for the thermal atomic layer deposition of Ni on itself. The slab was cut from the crystal at rev-vdW-DF2's lattice (a = 3.497 Å), and is 6.1 Å thick, with its lowest 50% of atoms held. It's a magnet in rev-vdW-DF2, with up to 0.7 μB on an atom, and the learned potentials that proposed its structures take no spin. In rev-vdW-DF2's tests of this slab with Cl, CO and an adatom, a finer k-mesh than the energies' moved an energy of adsorption by up to 0.01 eV (0.8%), a wider cell (where the site was the same) by 0.007 eV (0.4%), and more held layers by 0.01 eV (0.6%), where the percentages are of those energies' mean size. r²SCAN+rVV10 makes the clean slab a stronger magnet than rev-vdW-DF2 does (0.81 μB an atom against 0.65), and can stand apart on it: counted from CH₄ and H₂, it puts a C atom 0.48 eV higher, against at most 0.13 on the pure metals without spin.", "method": "Plane-wave PAW DFT in our DFT code. rev-vdW-DF2 made the structures and vibrations, from starts that learned potentials proposed, and r²SCAN+rVV10, optB88-vdW and RPBE are single points on those structures. optB88-vdW is close kin to rev-vdW-DF2, so their agreement shows little, and RPBE has no dispersion, so it binds large fragments too weakly. A star marks what is adsorbed. Each fragment is alone in its cell on a clean face, where a film that grows is crowded and rough. Energies are electronic, with no zero-point energy unless they say so. The slab is Ni64, with its lowest 32 atoms held, in a cell of 0.85 nm² by 25 Å, with a dipole correction. Its k-mesh is 2×2 shifted for structures and 3×3 shifted for energies, which are extrapolated from a Gaussian smearing of 0.2 eV. Each energy had a search for lower electronic states. rev-vdW-DF2's also tested for a magnet, and the other methods have spin only where it found one. Wavenumbers are with the slab held still, so by the reduced mass the stretch of a bond to one of its atoms is too low, by up to about half where that atom is much the lighter. Reactants and products are each at their lowest found, and apart, from runs that aren't among those timed here. Atoms count as bonded within 1.22 times the sum of their covalent radii plus 0.1 Å, and hollows of different stacking aren't told apart.", "search": "The learned potential PET-MAD began 18 scans and 40 guesses with the bonds half made, and refined the lowest, which it also tried at 24 other places. Another learned potential climbed from 32 copies of the lowest tops. DFT tried 4 of the lowest paths, and a lower one may exist. Moves between sites and conformers are taken to be faster than the step. One calculator jumped between all these structures, which is the likely cause of any warning on its trajectory's energy.", "known_errors": ["Against 15 barriers of small molecules on Ru, Rh, Ir and NiAl, derived from measurements (three are those of functionals that match molecular beams, one of them RPBE), the mean absolute error was 0.41 eV (46% of the mean size) in rev-vdW-DF2, 0.50 (55%) in r²SCAN+rVV10, 0.35 (39%) in optB88-vdW and 0.16 (18%) in RPBE. On average rev-vdW-DF2 put the 7 from the gas 0.56 eV (77%) too low, the 5 splittings on the surface 0.29 eV (31%) too low and the 3 recombinations 0.28 eV (22%) too high. In rev-vdW-DF2, 29 differences between them of over 0.2 eV (0.87 on average) were 58% off, and 86% had the right sign. So rev-vdW-DF2 missed our pass mark (0.2 eV and 25%, with differences under 50% off and 85% right in sign). RPBE met it. Trends between faces are barely tested. No measured case had a halogen, a precursor or a large ligand, or was on Mo or a silicide.", "A random 162 steps were searched again on PET-MAD alone, about three times as hard and from another seed. In rev-vdW-DF2 its top was over 0.1 eV lower (about 14% of a typical barrier) in 24, and that much higher in 11. Only 10 of the lower ones were converged saddles that lead to the products, and those were at most 0.5 eV lower.", "As a test of the program alone, VASP made r²SCAN+rVV10 single points on the same structures for 1099 steps of smaller fragments without spin. Its barriers differed from our DFT code's by a mean 0.004 eV (0.6% of their mean size), and by at most 0.03."], "outcome": "The top is a saddle that was converged on DFT's forces, with a negative curvature along its mode. DFT relaxations from its two sides gave the structures before and after it. Those could stop at 0.05 eV/Å, so either may be a shelf and no true minimum.", "top_above_the_reactants_eV": {"rev-vdW-DF2": 1.12, "r²SCAN+rVV10": 1.28, "optB88-vdW": 1.13, "RPBE": 0.96, "range": "0.32 eV, 29% of their mean size (0.16 eV without RPBE)"}, "reaction_energy_eV": {"rev-vdW-DF2": 0.39, "r²SCAN+rVV10": 0.46, "optB88-vdW": 0.48, "RPBE": 0.21, "range": "0.27 eV, 70% of their mean size (0.09 eV without RPBE)", "signs": "agree"}, "rates": {"about": "By transition-state theory, at kT/h over the highest in free energy of the top and the two sides, with no tunnelling, diffusion or count of equivalent paths. Where two fragments meet, a constant is per site, and is to be multiplied by both coverages. The adsorbate's atoms vibrate harmonically on a rigid slab, with imaginary modes and those under 50 cm⁻¹ raised to that, which understates the entropy of what is loosely bound.", "°C": [200, 300, 400], "forward": {"rev-vdW-DF2_zero_point_change_to_the_top_eV": -0.03, "rev-vdW-DF2_prefactor_over_the_top_at_300_°C_per_s": "8.2e+12", "log10_rate_constant_per_s": {"rev-vdW-DF2": [1.3, 3.3, 4.8], "r²SCAN+rVV10": [-0.5, 1.9, 3.5], "optB88-vdW": [1.1, 3.2, 4.7], "RPBE": [3.0, 4.8, 6.0], "range": [3.5, 2.9, 2.5], "range_without_RPBE": [1.8, 1.4, 1.3]}}, "backward": {"rev-vdW-DF2_zero_point_change_to_the_top_eV": 0.03, "rev-vdW-DF2_prefactor_over_the_top_at_300_°C_per_s": "4.9e+12", "log10_rate_constant_per_s": {"rev-vdW-DF2": [4.5, 5.9, 7.0], "r²SCAN+rVV10": [3.6, 5.2, 6.3], "optB88-vdW": [5.3, 6.6, 7.5], "RPBE": [4.4, 5.8, 6.9], "range": [1.7, 1.4, 1.2], "range_without_RPBE": [1.7, 1.4, 1.2]}}}, "in_rev-vdW-DF2": {"apart": {"Si(CH3)(N(C(CH3)(NCH3))(CH3))*": "N to 1 Ni (×2); Si to 3 Ni", "CH3*": "C to 3 Ni", "SiN(C(CH3)(NCH3))(CH3)*": "N to 1 Ni; Si to 4 Ni"}, "along_the_path": {"before": {"eV_against_the_top_on_the_structures_mesh": -1.12, "parting_Si16–C17_Å": 1.89, "bonded": "N to 1 Ni (×2); Si to 3 Ni"}, "top": {"eV_against_the_top_on_the_structures_mesh": 0.0, "parting_Si16–C17_Å": 2.48, "bonded": "N to 1 Ni; Si to 4 Ni; C to 1 Ni"}, "after": {"eV_against_the_top_on_the_structures_mesh": -0.43, "parting_Si16–C17_Å": 3.7, "bonded": "N to 1 Ni; Si to 4 Ni; C to 3 Ni"}}, "at_the_top": {"bonds_to_the_slab_Å": {"N5–Ni(s)": [2.0], "Si16–Ni(s)": [2.12, 2.14, 2.22, 2.58], "C17–Ni(s)": [2.04]}, "own_bonds_Å": {"C1–N5": 1.47, "N5–C6": 1.31, "C6–C7": 1.51, "C6–N11": 1.37, "N11–C12": 1.47, "N11–Si16": 1.77}, "bader_charge_e": 0.44, "bader_charges_e": {"C1": 0.31, "N5": -1.1, "C6": 1.01, "C7": 0.02, "N11": -1.44, "C12": 0.33, "Si16": 1.42, "C17": -0.3}, "work_function_eV": {"clean": 5.33, "with_it": 3.21}, "d_band_centre_of_the_bonded_atoms_when_clean_eV": -1.46, "moment_of_the_cell_μB": {"clean": 41.45, "with_it": 39.75}, "largest_move_of_a_slab_atom_Å": 0.47, "wavenumbers_cm-1": "121i 22i 53 78 92 113 131 166 179 192 199 227 244 265 279 316 364 385 433 483 536 562 612 671 686 832 965 1002 1024 1070 1093 1097 1126 1149 1178 1321 1355 1365 1371 1390 1400 1417 1422 1424 1447 1450 1465 1544 2841 2868 2913 2917 2929 2950 2969 2985 3001 3015 3049 3078", "structure_Å": "C1 0.00 0.00 2.84; H2 0.42 0.00 3.85; H3 0.82 -0.31 2.15; H4 -0.79 -0.76 2.75; N5 -0.48 1.33 2.43; C6 -0.96 2.11 3.36; C7 -1.35 1.63 4.73; H8 -2.35 2.00 4.99; H9 -1.38 0.54 4.78; H10 -0.65 2.00 5.50; N11 -1.14 3.45 3.10; C12 -2.07 4.24 3.91; H13 -1.71 4.38 4.94; H14 -3.07 3.77 3.93; H15 -2.19 5.23 3.45; Si16 -0.59 4.05 1.53; C17 -0.18 6.38 2.30; H18 -1.06 6.93 2.64; H19 0.68 7.07 2.20; H20 0.14 5.68 3.10; Ni(s) -0.48 1.70 0.47; Ni(s) -1.88 3.75 -0.13; Ni(s) 0.87 3.75 -0.01; Ni(s) -0.49 5.92 0.33"}}, "run_times": ["a search for a fragment's poses with the learned potential PET-MAD (84 atoms): 909 s on 16 vCPUs (Intel Xeon).", "a search for a step's saddles with the learned potential PET-MAD (84 atoms): 1,265 s on 16 vCPUs (AMD EPYC).", "rev-vdW-DF2 search for a saddle and its ends in our DFT code, with the learned potential PET-MAD choosing the steps, 2 runs (84 atoms): 1,413 to 4,973 s each on 16 vCPUs (Intel Xeon).", "rev-vdW-DF2 relaxation of a slab in our DFT code (64 atoms): 78 s on 16 vCPUs (AMD EPYC).", "rev-vdW-DF2 single point on a slab in our DFT code, with a search for lower electronic states, 3 runs (64 to 84 atoms): 123 to 237 s each on 16 vCPUs (AMD EPYC).", "r²SCAN+rVV10 single point on a slab in our DFT code, with a search for lower electronic states, 2 runs (64 to 84 atoms): 644 to 859 s each on 16 vCPUs (AMD EPYC).", "optB88-vdW single point on a slab in our DFT code, with a search for lower electronic states, 2 runs (64 to 84 atoms): 463 to 658 s each on 16 vCPUs (Intel Xeon).", "RPBE single point on a slab in our DFT code, with a search for lower electronic states, 2 runs (64 to 84 atoms): 132 to 187 s each on 16 vCPUs (AMD EPYC, Intel Xeon).", "searches for saddles and their ends with a learned potential, and not DFT (84 atoms): 27 s on one shared H100.", "rev-vdW-DF2 force constants of an adsorbate by finite differences in our DFT code, 4 runs (84 atoms): 1,362 to 3,144 s each on 16 vCPUs (AMD EPYC, Intel Xeon)."]}